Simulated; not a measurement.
{"formula": "NaSn2(PO4)3", "space_group": "R-3c", "property": "point defect", "of": {"defect": "Cr on Sn's site"}, "method": {"name": "HSE06 supercell at one k-point, with the atoms held where r²SCAN left them after a search in PBEsol, and corrected for its size", "program": "VASP 6.6.1, with our DFT code for the band gap and the permittivities, and pydefect 0.10.1 for the correction", "known_error": "Twelve levels of V to Ni in five semiconductors, none an oxide or halide, lay 0.2 eV too near the valence band on average and up to 0.75."}, "notes": ["Charges from +2 to −2 were calculated, in a supercell of 108 atoms whose images lie 8.9 Å apart. There, at one mean-value k-point, away from Γ, VASP relaxed 34 defect structures with PBEsol, and then, with r²SCAN, the best at each charge that the defect held. A relaxation stops, often at its first step in the second functional, once it is predicted to gain under 4 meV more in the first or 8 meV in the second, and that gain is counted. One that runs out of steps may have up to 50 meV left. The size correction (after Kumagai and Oba) uses a static permittivity of 6.2 to 6.7 by axis.", "Only the nearest neighbours are listed, so longer bonds may be left out.", "The remaining notes are on the crystal's structure and ground state.", "The gap in r²SCAN is typically 20 to 30% too narrow, by our tests."], "caution": "Some of these results are doubtful; see the notes after them.", "values": {"host_band_gap_eV": 5.36, "stable_charges": [1, 0, -1], "transition_levels": [{"charges": "+1/0", "above_valence_band_eV": 0.08, "below_conduction_band_eV": 5.28}, {"charges": "0/-1", "above_valence_band_eV": 1.58, "below_conduction_band_eV": 3.78}]}, "structure": {"cell": {"a": 8.673, "c": 22.231}, "sites": [["Na", "6b", 0, 0, 0], ["Sn", "12c", 0, 0, 0.1452], ["P", "18e", 0.2926, 0, 0.25], ["O", "36f", 0.0182, 0.2053, 0.1929], ["O", "36f", 0.0222, 0.1887, 0.9146]], "relaxed_in": "r²SCAN", "starting_structure": "a calculated one from the Materials Project"}, "ground_state": {"method": "r²SCAN", "program": "our DFT code", "energy_above_hull_meV_per_atom": 0, "magnetic_order": "none"}, "notes_on_the_results": {"notes": ["VASP then ran HSE06 on four of the defect's structures and on the perfect cell, with the atoms held. Those are the states that were stable in r²SCAN or might become so, with any other spin that lay lowest in PBEsol but that neither of the two could hold, and the hybrid hasn't tested any other charge. The valence-band top is the perfect cell's highest level, moved by r²SCAN's step from its k-point to the true top, and the gap of 5.4 eV is HSE06's by our DFT code. These values leave out spin–orbit coupling, which hardly changes the ground state's gap.", "As the Fermi level rises through the gap, the defect's charge goes from +1 to 0, then −1. (+1/0) lies 0.08 eV above the valence-band top and 5.28 eV below the conduction-band bottom. (0/−1) lies 1.58 eV above the valence-band top and 3.78 eV below the conduction-band bottom.", "Counting from the valence-band top, the study from r²SCAN's energies, in the same gap, has (+1/0) at 0.92 eV; (0/−1) at 2.14 eV.", "At a charge of +1, with one unpaired electron and 75% of the atoms' spin on one Cr, it has 6 O at 1.85 to 1.90 Å, where Sn had 6 O at 2.01 to 2.04 Å. At a charge of 0, with two unpaired electrons and 93% of the atoms' spin on one Cr, it has 6 O at 1.88 to 1.96 Å, where Sn had 6 O at 2.01 to 2.04 Å. At a charge of −1, with three unpaired electrons and 98% of the atoms' spin on one Cr, it has 6 O at 1.95 to 1.99 Å, where Sn had 6 O at 2.01 to 2.04 Å.", "At a charge of 0 and −2 at least one starting structure didn't settle, or rearranged the whole cell, and is left out. Where Cr has a partly filled d or f shell, its levels are less sure, since its structures and spins come from semilocal functionals, and a hybrid too can misplace such a shell.", "The level (+1/0) lies so near the valence-band top that the charge +1 may not be stable. HSE06 often makes so wide a gap too narrow, by a few tenths of an eV or, in the widest, by over 2 eV, so levels may lie further from one edge or both than is given, and one just inside the true gap may be missed.", "Another form of this crystal is 1 meV per atom lower, so this one may be unstable to a distortion that this supercell can't hold."]}, "run_times": {"this_property": ["Our DFT code, r²SCAN single point (36 atoms, 25 k-points): 17 s on 4 vCPUs (Intel Xeon).", "Our DFT code, HSE06 single point (36 atoms, 16 k-points): 93 s on 16 vCPUs (Intel Xeon).", "Our DFT code, r²SCAN single point with band energies (36 atoms, 50 k-points, bands at 4 k-points): 30 s on 16 vCPUs (Intel Xeon).", "Our DFT code, r²SCAN DFPT Γ-point phonons, permittivity and Born charges with their ground state (36 atoms, 25 k-points, further k-points of its own for the field's response): 47 s on 16 vCPUs (AMD EPYC).", "pydefect, finite-size charge corrections, 24 runs: 2 to 4 s each on 4 vCPUs, summing to 57 s.", "Its runs, timed or not, include those on the perfect crystal, and the semilocal search for the defect's structures."]}}